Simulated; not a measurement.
{"formula": "Ba2ErNbO6", "space_group": "Fm-3m", "property": "band gap", "method": {"name": "HSE06, without phonons or spin–orbit coupling", "program": "our DFT code"}, "notes": ["Real 4f levels can lie within the gap, and absorb light below it.", "The remaining notes are on the crystal's structure and ground state.", "Er is calculated as trivalent, with its 4f electrons held in the core, so their moment and levels are left out. Its PAW file is pslibrary's, regenerated with an added f projector that was set by agreement with VASP."], "structure": {"cell": {"a": 8.419}, "sites": [["Ba", "8c", 0.25, 0.25, 0.25], ["Er", "4a", 0, 0, 0], ["Nb", "4b", 0.5, 0.5, 0.5], ["O", "24e", 0.2629, 0, 0]], "relaxed_in": "r²SCAN", "starting_structure": "a calculated one from the Materials Project"}, "values": {"band_gap_eV": 4.5, "gap_type": "direct", "valence_top_at": "Γ", "conduction_bottom_at": "Γ", "least_direct_gap_eV": 4.5}, "ground_state": {"method": "r²SCAN", "program": "our DFT code", "energy_above_hull_meV_per_atom": 0, "band_gap_eV": 3.53, "magnetic_order_without_4f_moments": "none"}, "notes_on_the_results": {"on_the_method": {"known_error": "In our tests on 35 oxides of early transition metals to which it gave over 4 eV, HSE06's gap was always wider than the measured one, mostly an edge of absorption, by 1.0 eV on average."}}, "run_times": {"this_property": ["Our DFT code, HSE06 single point (10 atoms, 4×4×4 k-mesh): 12 s on 16 vCPUs (AMD EPYC)."]}}